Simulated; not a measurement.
{"material": "amorphous Sn₇₅Ga₁₆In₉ oxide", "nominal_atomic_percent": {"Ga": 5.57, "In": 3.13, "O": 65.22, "Sn": 26.09}, "how_its_cells_were_made": "The learned potential PET-MAD-S 1.6 cooled 6 melts of about 100 atoms (starting temperature 3200 to 3600 K) at 71 to 80 K/ps, with its pressure corrected to DFT's, to 45% of their starting temperature, and then to 300 K in a few ps. VASP, in r²SCAN+rVV10 without spin, then relaxed each glass's atoms and volume at 0 K. Springs kept the hot anions from pairing. So fast a quench leaves more disorder than a real glass has, and the composition may really crystallise or unmix.", "cell": "Number 3 of 6. One cell's values scatter about the glass's.", "atoms_in_the_cell": {"Ga": 6, "In": 2, "O": 64, "Sn": 26}, "structure": {"method": "A learned potential's quench, last relaxed in r²SCAN+rVV10 by our DFT code.", "cubic_cell_side_angstrom": 11.045, "positions_angstrom": {"Ga": [[0.63, 6.17, 8.9], [2.31, 3.5, 6.38], [5.94, 10.97, 5.27], [3.38, 10.76, 8.95], [2.77, 9.53, 4.57], [3.66, 7.93, 1.97]], "In": [[6.48, 5.82, 1.82], [2.4, 2.45, 1.42]], "O": [[8.67, 4.88, 5.73], [1.88, 10.47, 9.99], [3.01, 9.67, 7.55], [8.32, 9.78, 7.81], [4.6, 9.66, 5.1], [6.52, 6.44, 6.37], [4.37, 6.25, 1.61], [9.0, 3.48, 8.03], [0.84, 6.77, 7.13], [10.12, 1.37, 9.07], [6.4, 5.56, 10.77], [8.97, 1.06, 6.27], [4.1, 9.46, 1.17], [10.95, 10.2, 7.24], [3.52, 3.98, 7.68], [3.57, 6.75, 6.1], [10.3, 10.45, 4.24], [9.99, 4.48, 2.85], [5.53, 0.45, 6.98], [10.4, 5.46, 9.92], [7.87, 5.84, 8.37], [2.69, 3.21, 3.48], [7.35, 5.13, 3.59], [1.41, 8.67, 5.48], [6.4, 1.52, 0.32], [5.89, 3.63, 8.73], [0.81, 10.61, 1.28], [7.53, 10.12, 4.93], [0.67, 6.23, 3.55], [5.5, 1.41, 4.29], [7.54, 10.36, 10.46], [1.14, 7.91, 9.36], [4.12, 1.43, 2.05], [3.78, 3.71, 10.9], [6.24, 3.25, 6.1], [8.91, 7.9, 6.15], [5.99, 8.68, 7.59], [7.18, 1.39, 8.73], [9.0, 10.03, 1.94], [2.05, 5.2, 9.69], [8.09, 2.02, 3.15], [6.97, 8.44, 1.25], [5.02, 10.33, 9.72], [1.53, 4.45, 1.55], [1.61, 4.72, 5.28], [8.55, 6.09, 1.17], [5.89, 3.71, 1.75], [1.06, 2.9, 7.65], [2.24, 0.05, 3.98], [8.94, 7.62, 3.48], [0.54, 2.02, 2.58], [9.75, 1.22, 0.65], [8.04, 3.55, 10.67], [10.5, 2.99, 5.04], [6.34, 7.77, 4.07], [3.67, 1.56, 8.8], [1.48, 2.18, 10.61], [8.38, 7.67, 9.81], [10.52, 7.87, 0.97], [10.39, 9.79, 10.26], [2.22, 7.44, 0.83], [6.37, 10.78, 2.4], [3.38, 2.06, 5.96], [3.03, 7.92, 3.66]], "Sn": [[7.9, 6.59, 4.89], [5.92, 3.57, 10.75], [7.56, 9.2, 3.1], [4.94, 2.4, 7.36], [7.37, 4.28, 7.29], [7.81, 7.77, 7.85], [5.14, 7.85, 5.87], [6.22, 1.82, 2.37], [10.22, 2.27, 7.15], [8.39, 1.63, 10.24], [9.39, 10.18, 6.01], [8.84, 8.96, 0.2], [1.81, 6.72, 5.16], [10.43, 0.37, 2.54], [0.76, 3.89, 3.55], [2.82, 5.51, 0.51], [10.14, 6.47, 2.33], [1.02, 8.89, 0.08], [3.5, 1.5, 4.03], [5.81, 10.18, 0.56], [0.24, 0.58, 10.48], [8.48, 5.55, 10.28], [2.49, 3.23, 9.25], [6.62, 10.58, 8.46], [8.69, 3.59, 4.15], [1.24, 8.81, 7.52]]}}, "density": {"method": "The volume that VASP's r²SCAN+rVV10 gave after the learned potential's quench.", "known_error": "It was 4% from the measured density (root mean square) in 45 oxide glasses and dense films.", "g_per_cm3": 5.86}, "thermal_conductivity": {"method": "Calculated by the harmonic theory of Allen and Feldman, in r²SCAN+rVV10 without spin, by our plane-wave PAW DFT code. That relaxed the cell's atoms again at its volume, to 0.003 eV/Å, and found its force constants by perturbation theory, at 500 eV and Γ. They were interpolated to 4×4×4 wavevectors, with the long-ranged forces of the Born charges. A mode's diffusivity sums its couplings to the others by the heat flux, and we gave that sum's delta function a Gaussian's standard deviation of 1.1 meV, which is four spacings of the lower half of the modes. The modes have Bose–Einstein statistics, and the structure is frozen at every temperature. Anharmonicity, the long free paths of sound waves, any electrons' heat and a film's interfaces are left out.", "known_error": "It usually reads low, and it failed its check on films. For about 55 bulk oxide glasses at room temperature, it gave a median 0.8 of the measured value, and 0.65 to 1.1 for eight in ten. About a quarter of those were measured as diffusivities, which we multiplied by our own heat capacities. For 19 oxide and nitride films the median was 0.8 too, but that range was 0.5 to 1.6, and it predicted the changes between one laboratory's films no better than assuming none. In–Zn and In–Ga–Zn oxides read 0.45 to 0.75, and no oxide of Hf or Zr could be checked. Other temperatures are nearly unchecked, and the cold values can be much lower still, as Si₃N₄'s was at 100 K.", "cautions": ["Some of these results are doubtful; see the notes after them."], "at_300_k_w_per_m_k": 0.676, "along_x_y_and_z_at_300_k_w_per_m_k": [0.607, 0.688, 0.734], "by_temperature_w_per_m_k": {"100 K": 0.378, "150 K": 0.496, "200 K": 0.578, "250 K": 0.635, "300 K": 0.676, "400 K": 0.727, "500 K": 0.756, "600 K": 0.773}, "notes_on_the_results": {"cautions": ["In this cell, some interpolated modes away from Γ are imaginary, and are left out."]}}, "dielectric_response": {"method": "Perturbation theory in r²SCAN+rVV10 by our DFT code, on a shifted 2×2×2 mesh, with the ions' part from the harmonic modes at Γ. One soft mode can dominate that part in a cell.", "known_error": "These weren't themselves checked against measurements. In 356 oxide cells both constants were a median 2% above those of a method in VASP, whose static constant erred by about 25% against measured oxides. That one was 1.6 to 1.8 times too high for five of nine films with much La or Zr, and only 0.4 to 0.6 of the four highest measured constants, those of Nb₂O₅, SrTa₂O₆, LaLuO₃ and a bismuth borate.", "electronic_dielectric_constant": 3.95, "static_dielectric_constant": 13.1, "mean_born_charges_e": {"Ga": 2.88, "In": 3.35, "O": -2.0, "Sn": 4.01}}, "run_times": ["r²SCAN+rVV10 relaxation, perturbation theory with a field and Allen–Feldman sums in our DFT code (98 atoms): 751 s on 16 vCPUs (AMD EPYC)."]}